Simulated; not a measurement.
{"formula": "Rb2NaVSe4", "space_group": "Fddd", "property": "electric field gradients and quadrupole couplings", "method": {"name": "r²SCAN+rVV10", "program": "dft", "known_error": "In our tests on 74 crystals, 83 quadrupole couplings of various elements lay typically 10% from the measured ones, and within 25% four times in five, though small ones can be far off."}, "notes": ["The gradients are for atoms at rest. Vzz is the tensor's principal value of largest size. A coupling is the size of eQVzz/h, for the isotope's tabulated quadrupole moment Q (Stone, IAEA, INDC(NDS)-0833, 2021).", "The remaining notes are on the crystal's structure and ground state.", "The gap in r²SCAN+rVV10 is typically 20 to 30% too narrow, by our tests."], "caution": "Some of these results are doubtful; see the notes after them.", "structure": {"origin_choice": 2, "cell": {"a": 6.688, "b": 13.432, "c": 23.277}, "sites": [["Rb", "16g", 0.125, 0.125, 0.4433], ["Na", "8a", 0.125, 0.125, 0.125], ["V", "8b", 0.125, 0.125, 0.625], ["Se", "32h", 0.0666, 0.2747, 0.9322]], "relaxed_in": "r²SCAN+rVV10", "starting_structure": "a calculated one, made by putting other elements into a structure from the Materials Project or the Crystallography Open Database and relaxing it with the learned potential PET-OMat"}, "values": {"sites": {"Rb": {"Vzz_1e21_V_per_m2": 3.01, "asymmetry": 0.58, "isotope": "87Rb", "quadrupole_coupling_size_MHz": 9.71, "highest_NQR_line_MHz": 5.12}, "Na": {"Vzz_1e21_V_per_m2": -1.13, "asymmetry": 0.13, "Vzz_axis": "along a", "isotope": "23Na", "quadrupole_coupling_size_MHz": 2.85, "highest_NQR_line_MHz": 1.43}, "V": {"Vzz_1e21_V_per_m2": 1.02, "asymmetry": 0.89, "isotope": "51V", "quadrupole_coupling_size_MHz": 1.29, "highest_NQR_line_MHz": 0.252}, "Se": {"Vzz_1e21_V_per_m2": 4.58, "asymmetry": 0.2}}}, "ground_state": {"method": "r²SCAN+rVV10", "program": "dft", "energy_above_hull_meV_per_atom": 31, "magnetic_order": "none"}, "notes_on_the_results": {"notes": ["Where the asymmetry is near 1, Vzz's sign and axis say little."]}, "run_times": {"this_property": ["r²SCAN+rVV10 single point with electric field gradients (16 atoms, 81 k-points): 16 s on 16 vCPUs (Intel Xeon)."]}}